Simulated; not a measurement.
{"formula": "(H3O)2MgZr2(SO4)6·2H2O", "space_group": "P1", "property": "refractive index and optical absorption", "method": {"name": "r²SCAN+rVV10 by independent particles, moved to HSE06's gap, without excitons, local fields, phonons or spin–orbit coupling", "program": "dft", "known_error": "In our tests on 54 crystals with direct gaps over 1.2 eV, it missed the refractive index measured below the gap by 3% on average, while Abbe numbers were about a quarter too high, and absorption near the edge was often only half the measured."}, "notes": ["Local fields would lower the index and the absorption most for light polarised perpendicular to its layers. In our tests on four layered semiconductors, that index less the one within the layers was 0.2 to 0.6 too high, so a large birefringence may be half the real one, and a small one many times too small or of the wrong sign.", "Coordinates of k are in the reciprocal axes of the conventional cell.", "The remaining notes are on the crystal's structure and ground state.", "The gap in r²SCAN+rVV10 is typically 20 to 30% too narrow, by our tests."], "caution": "The crystal's structure or ground state is in some doubt; see the notes after the results.", "structure": {"cell": {"a": 5.054, "b": 8.298, "c": 12.719, "alpha": 92.51, "beta": 91.53, "gamma": 95.56}, "sites": [["Mg", "1a", 0.0474, -0.0027, 0.0048], ["Zr", "1a", 0.1385, 0.4199, 0.9739], ["Zr", "1a", 0.6826, 0.1692, 0.6234], ["H", "1a", 0.033, 0.6349, 0.6283], ["H", "1a", 0.1089, 0.0767, 0.3485], ["H", "1a", 0.1308, 0.9337, 0.2545], ["H", "1a", 0.2632, 0.9079, 0.3727], ["H", "1a", 0.2867, 0.7082, 0.6849], ["H", "1a", 0.5182, 0.5108, 0.3904], ["H", "1a", 0.5516, 0.5944, 0.2773], ["H", "1a", 0.643, 0.4146, 0.2875], ["H", "1a", 0.5717, 0.8357, 0.9765], ["H", "1a", 0.716, 0.8261, 0.8719], ["S", "1a", 0.1869, 0.329, 0.4779], ["S", "1a", 0.2019, 0.0773, 0.8042], ["S", "1a", 0.1843, 0.6906, 0.1197], ["S", "1a", 0.5915, 0.216, 0.1075], ["S", "1a", 0.6512, 0.8656, 0.5147], ["S", "1a", 0.6362, 0.5135, 0.7993], ["O", "1a", 0.0263, 0.8309, 0.1196], ["O", "1a", 0.0071, 0.534, 0.1195], ["O", "1a", 0.1306, 0.1836, 0.8984], ["O", "1a", 0.1267, 0.2544, 0.373], ["O", "1a", 0.1125, 0.9552, 0.3296], ["O", "1a", 0.1807, 0.9169, 0.8455], ["O", "1a", 0.1601, 0.6135, 0.6827], ["O", "1a", 0.324, 0.4901, 0.4737], ["O", "1a", 0.3791, 0.7089, 0.2051], ["O", "1a", 0.4209, 0.0674, 0.0755], ["O", "1a", 0.3093, 0.6716, 0.013], ["O", "1a", 0.3612, 0.222, 0.5375], ["O", "1a", 0.4699, 0.1325, 0.7722], ["O", "1a", 0.4682, 0.3571, 0.0632], ["O", "1a", 0.4638, 0.8291, 0.4257], ["O", "1a", 0.6384, 0.5223, 0.3251], ["O", "1a", 0.3786, 0.4589, 0.8475], ["O", "1a", 0.6289, 0.2377, 0.2201], ["O", "1a", 0.5093, 0.9219, 0.6127], ["O", "1a", 0.6572, 0.6813, 0.7774], ["O", "1a", 0.716, 0.8898, 0.9388], ["O", "1a", 0.6794, 0.407, 0.7085], ["O", "1a", 0.8587, 0.2115, 0.0557], ["O", "1a", 0.8192, 0.0263, 0.4989], ["O", "1a", 0.8112, 0.7367, 0.533], ["O", "1a", 0.8375, 0.4831, 0.8859], ["O", "1a", 0.9434, 0.3339, 0.5409], ["O", "1a", 1.0085, 0.099, 0.7187]], "relaxed_in": "r²SCAN+rVV10", "starting_structure": "a calculated one from the Alexandria database"}, "values": {"refractive_index_at_long_wavelengths": 1.62, "electronic_permittivity": 2.62, "refractive_index_at_589_nm": 1.63, "refractive_index_at_589_nm_by_polarisation": {"at 41° from a": 1.61, "at 49° from a": 1.64, "at 39° from b": 1.65}, "birefringence_at_long_wavelengths": 0.04, "birefringence_at_589_nm": 0.042, "abbe_number": 56, "onset_of_direct_absorption_at_1_per_μm_eV": 5.32, "onset_above_band_gap_eV": 1.05, "onset_of_direct_absorption_at_10_per_μm_eV": 6.0, "direct_absorption_at_589_nm_per_μm": 0, "efficiency_of_an_ideal_solar_cell_0.5_μm_thick_by_direct_absorption_percent": 0.0}, "ground_state": {"method": "r²SCAN+rVV10", "program": "dft", "energy_above_hull_meV_per_atom": 54, "magnetic_order": "none"}, "notes_on_the_results": {"notes": ["Every transition is moved up by 1.29 eV, which makes the least direct gap 4.27 eV, as in HSE06. That is also its band gap.", "The transition across r²SCAN+rVV10's least direct gap, at a point near k = (0.14, 0, 0.17), is forbidden or nearly so: its Kane energy 2|p|²/m is under 0.01 eV. No transition at that point up to 3.0 eV higher has a mean Kane energy of 1 eV.", "Direct absorption that is under 1 per μm, but can still matter in a thick piece, begins at the least direct gap of 4.27 eV.", "Some polarisation reaches 1 per μm at 5.30 eV, and at 5.93 eV all of them do, a spread of 0.62 eV. The first polarisation lies at 33° from b and the last at 23° from c, 76° apart. In between, the strongest absorption falls back to 0.13 per μm, at 5.52 eV.", "Up to 11 eV, the mean ε₂, smoothed by 0.1 eV, has peaks of 1.2 at 6.9 eV, 1.5 at 8.6 eV and 1.4 at 9.0 eV.", "The onsets share the error of HSE06's gap. In our tests on crystals other than halides to which it gave 4 to 6 eV, HSE06 missed 14 measured band gaps by 0.4 eV on average, nearly always too narrow, and 28 edges of absorption by as much, either way.", "The remaining notes are on the crystal's structure and ground state.", "The crystal's relaxation moved far from the starting structure.", "Another structure of this formula, one from the Materials Project in space group P1 too but with its atoms arranged differently, lies 18 meV per atom below the crystal."]}, "run_times": {"this_property": ["HSE06 single point with band energies (47 atoms, 24 k-points, bands at 6 k-points): 84 s on 32 vCPUs (Intel Xeon).", "r²SCAN+rVV10 single point with independent-particle optics (47 atoms, 36 k-points, 18-point k-mesh for the optics, 257 bands, k·p interpolation between the k-points): 1.7 min on 16 vCPUs (Intel Xeon).", "r²SCAN+rVV10 single point with independent-particle optics (47 atoms, 36 k-points, 1 k-point for the optics, 79 empty bands): 45 s on 16 vCPUs (Intel Xeon).", "Together these used 84 vCPU-minutes."]}}